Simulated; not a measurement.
{"series": "V in the voids of amorphous mononitrides", "what_changes": "the metal", "about": "These values are gathered from the members' own records, and the series may have further members that aren't given here. A pair of members is compared in the methods that have both. The methods disagree on it if two put it in opposite orders, each by more than any stated margin, and it's otherwise too close to tell if one is within that margin. Signs are counted likewise. A percentage is null where the mean size is within the margin. Agreement between methods doesn't show that they're right.", "quantities": [{"quantity": "the mean solution energy of an extra atom that was put into a void, against its element, in eV", "methods_and_checks": ["Plane-wave PAW DFT, on paths that a learned potential proposed, in cells of 100 to 120 atoms that learned potentials quenched. The other methods are single points on them, and PBEsol's and RPBE's are scaled to their own volumes. This missed its check. It rests on three loose measurements of Cu's activation energy, with a mark of 25% on average. The last probably includes the energy of solution, and our mean top over the element is 58% under it. We found no value that we could use for amorphous Ta–N, Ta–Si–N, Ti–Si–N, W–N or a carbide. In 32 scored cases in metallic glasses the same barrier was on average 53% off, and too low in all. So these single hops' barriers and rates shouldn't be taken for those of long-range diffusion. No solution energy was checked. Sites differ, so in nitrides and carbides a case's mean solution energy has a standard error of about 0.24 eV (34% of its typical size), and its mean barrier one of 0.23 eV (18%). In other hosts those are 0.16 eV (26%) and 0.18 eV (16%)."], "members": [{"member": "amorphous TiN", "note": "Its record has doubts on 2 of 4 places.", "r²SCAN": -0.14, "PBEsol": -0.6, "RPBE": -0.05}, {"member": "amorphous VN"}, {"member": "amorphous NbN", "note": "Its record has doubts on 3 of 6 places.", "PBEsol": -0.81, "RPBE": -0.29}, {"member": "amorphous MoN"}, {"member": "amorphous WN", "r²SCAN": -1.36, "PBEsol": -1.67, "RPBE": -1.06}]}, {"quantity": "the mean barrier of the lowest single hop that was found from where it came to rest, in eV", "methods_and_checks": ["Plane-wave PAW DFT, on paths that a learned potential proposed, in cells of 100 to 120 atoms that learned potentials quenched. The other methods are single points on them, and PBEsol's and RPBE's are scaled to their own volumes. This missed its check. It rests on three loose measurements of Cu's activation energy, with a mark of 25% on average. The last probably includes the energy of solution, and our mean top over the element is 58% under it. We found no value that we could use for amorphous Ta–N, Ta–Si–N, Ti–Si–N, W–N or a carbide. In 32 scored cases in metallic glasses the same barrier was on average 53% off, and too low in all. So these single hops' barriers and rates shouldn't be taken for those of long-range diffusion. No solution energy was checked. Sites differ, so in nitrides and carbides a case's mean solution energy has a standard error of about 0.24 eV (34% of its typical size), and its mean barrier one of 0.23 eV (18%). In other hosts those are 0.16 eV (26%) and 0.18 eV (16%)."], "members": [{"member": "amorphous TiN", "note": "Its record has doubts on 2 of 4 places.", "r²SCAN": 1.89, "PBEsol": 1.91, "RPBE": 1.81}, {"member": "amorphous VN"}, {"member": "amorphous NbN", "note": "Its record has doubts on 3 of 6 places.", "r²SCAN": 1.74, "PBEsol": 1.84, "RPBE": 1.55}, {"member": "amorphous MoN", "note": "In 1 of 6 places it took a host atom's site.", "r²SCAN": 1.22, "PBEsol": 1.27, "RPBE": 1.11}, {"member": "amorphous WN", "r²SCAN": 1.56, "PBEsol": 1.68, "RPBE": 1.51}]}, {"quantity": "the mean energy at that hop's top, against the guest's element, in eV", "methods_and_checks": ["Plane-wave PAW DFT, on paths that a learned potential proposed, in cells of 100 to 120 atoms that learned potentials quenched. The other methods are single points on them, and PBEsol's and RPBE's are scaled to their own volumes. This missed its check. It rests on three loose measurements of Cu's activation energy, with a mark of 25% on average. The last probably includes the energy of solution, and our mean top over the element is 58% under it. We found no value that we could use for amorphous Ta–N, Ta–Si–N, Ti–Si–N, W–N or a carbide. In 32 scored cases in metallic glasses the same barrier was on average 53% off, and too low in all. So these single hops' barriers and rates shouldn't be taken for those of long-range diffusion. No solution energy was checked. Sites differ, so in nitrides and carbides a case's mean solution energy has a standard error of about 0.24 eV (34% of its typical size), and its mean barrier one of 0.23 eV (18%). In other hosts those are 0.16 eV (26%) and 0.18 eV (16%)."], "members": [{"member": "amorphous TiN", "note": "Its record has doubts on 2 of 4 places.", "r²SCAN": 1.75, "PBEsol": 1.31, "RPBE": 1.76}, {"member": "amorphous VN"}, {"member": "amorphous NbN", "note": "Its record has doubts on 3 of 6 places.", "r²SCAN": 1.2, "PBEsol": 1.03, "RPBE": 1.26}, {"member": "amorphous MoN"}, {"member": "amorphous WN", "r²SCAN": 0.19, "PBEsol": 0.01, "RPBE": 0.45}]}]}